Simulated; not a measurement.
{"formula": "ZrSbS4", "space_group": "C2/m", "property": "relaxed structure and formation energy", "method": {"name": "r²SCAN+rVV10", "program": "dft", "known_error": "On layered crystals in our tests, it missed measured formation enthalpies by 0.08 eV per atom and volumes by 1.9% on average. Its competing phases and elements may have used any of our builds. Put on one zero, their energies agreed within 0.13 meV per atom in nine of ten, but about one magnetic run in fifty ended in another state."}, "notes": ["A learned potential took the relaxation's first steps, and DFT finished it. No distortion of lower symmetry was looked for, except any that an order of spins or orbitals brings, so the crystal may be unstable against one.", "The values with spin–orbit coupling rest on a further run, with no atom moved. All the others leave it out.", "The hull is built from a list of measured and predicted phases of these elements, in the same method. Most of those were relaxed by a learned potential and then loosely by DFT, which in a few left the potential's cell as it was.", "In our tests the cohesive energies of 22 transition metals missed by 0.4 eV per atom on average, and a compound carries its elements' errors in proportion.", "The states at the Fermi level are averaged over about 0.1 eV.", "A label such as S1 counts that element's sites, in the structure's order.", "Our list of phases has no other structure of this formula, so none was compared."], "structure": {"cell": {"a": 13.412, "b": 3.677, "c": 6.515, "beta": 118.96}, "sites": [["Zr", "2a", 0, 0, 0], ["Sb", "2d", 0, 0.5, 0.5], ["S", "4i", 0.1255, 0, 0.4509], ["S", "4i", 0.3782, 0, 0.0461]], "relaxed_in": "r²SCAN+rVV10", "before_relaxation": {"source": "a calculated one from the Alexandria database", "space_group": "C2/m", "cell": {"a": 14.967, "b": 3.702, "c": 6.584, "beta": 116.1}, "sites": [["Zr", "2a", 0, 0, 0], ["Sb", "2d", 0, 0.5, 0.5], ["S", "4i", 0.1099, 0, 0.4349], ["S", "4i", 0.3929, 0, 0.0602]]}}, "values": {"formation_energy_eV_per_atom": -0.972, "energy_above_hull_meV_per_atom": 90, "cohesive_energy_eV_per_atom": 4.49, "band_gap_eV": 0.0, "states_at_fermi_level_per_eV_per_atom": 0.32, "unenhanced_sommerfeld_coefficient_mJ_per_K2_per_mol_of_atoms": 0.75, "density_g_per_cm3": 4.03, "volume_Å3_per_atom": 23.43, "magnetic_order": "none", "formation_energy_with_spin_orbit_eV_per_atom": -0.967, "band_gap_with_spin_orbit_eV": 0.0, "states_at_fermi_level_with_spin_orbit_per_eV_per_atom": 0.32, "dimensions_of_bonding": 2, "is_polar": false, "nearest_neighbours_Å": {"Zr–S": 2.57, "Sb–S": 2.6}, "neighbours": {"Zr": "6 S (4 at 2.57 and 2 at 2.58 Å) [ZrS₆ octahedron]", "Sb": "6 S (2 at 2.60 and 4 at 2.62 Å) [SbS₆ octahedron]", "S1": "1 Zr at 2.58 Å and 2 Sb at 2.62 Å", "S2": "2 Zr at 2.57 Å and 1 Sb at 2.60 Å"}, "shortest_distances_of_other_pairs_Å": {"Zr–Zr": 3.68, "Sb–Sb": 3.68, "Zr–Sb": 3.74}, "lowest_mixture_of_other_formulas": [{"formula": "Sb2S3", "space_group": "Pnma", "share_of_atoms": 0.417, "formation_energy_eV_per_atom": -0.319, "structure_is_from": "the Materials Project"}, {"formula": "ZrS3", "space_group": "P2_1/m", "share_of_atoms": 0.333, "formation_energy_eV_per_atom": -1.439, "structure_is_from": "the Materials Project"}, {"formula": "ZrS2", "space_group": "P-3m1", "share_of_atoms": 0.25, "formation_energy_eV_per_atom": -1.796, "structure_is_from": "the Materials Project"}], "energy_above_that_mixture_meV_per_atom": 90}, "notes_on_the_results": {"notes": ["Through its 6 S, Zr shares edges with 2 Zr and 4 Sb. Through its 6 S, Sb shares edges with 4 Zr and 2 Sb.", "The strongest bonds, judged by their lengths, form layers, and the shortest contact between those is S–S at 3.59 Å.", "The formation energy is relative to ω-Zr (lower in r²SCAN+rVV10 than its usual form), rhombohedral Sb and orthorhombic S₈.", "No lower state came from starting with parallel spins."]}, "run_times": {"relaxation_and_ground_state": ["The learned potential PET-MAD, first guess at the structure, which DFT may not use (6 atoms): 11 s on 4 vCPUs (Intel Xeon).", "r²SCAN+rVV10 single point, 2 runs (6 atoms): 8 s (60 k-points, spin-polarised) and 9 s (240 k-points, light settings) on 4 vCPUs (AMD EPYC).", "r²SCAN+rVV10 single point, 2 runs (6 atoms, 240 k-points, spin-polarised, light settings): 5 to 6 s each on 16 vCPUs (AMD EPYC).", "r²SCAN+rVV10 relaxation, 3 runs (6 atoms): from 10 s (288 k-points, 6 steps) to 15 s (648 k-points, 7 steps) on 16 vCPUs (AMD EPYC), summing to 37 s.", "r²SCAN+rVV10 single point with band energies (6 atoms, 324 k-points, bands at 433 k-points): 8 s on 16 vCPUs (AMD EPYC).", "r²SCAN+rVV10 single point with density of states (6 atoms, 135 k-points, 1,080-point k-mesh for the density of states): 6 s on 16 vCPUs (AMD EPYC).", "r²SCAN+rVV10+SOC single point with density of states (6 atoms, 135 k-points, 1,080-point k-mesh for the density of states): 17 s on 16 vCPUs (AMD EPYC).", "Together these used 23 vCPU-minutes."]}}